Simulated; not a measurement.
{"title": "A matched pair for the selective deposition of Co: CoCp(CO)₂, with no inhibitor, on Cu(111) and on HfO₂", "precursor": "CoCp(CO)₂ [dicarbonyl(cyclopentadienyl)cobalt]", "co-reactant": "H₂ [hydrogen]", "series": ["Selective deposition: each precursor, with no inhibitor, on two surfaces. The first is bare Cu(111), and the second is amorphous HfO₂ with 6.7 OH per nm²", "Selective deposition: CoCp(CO)₂ [dicarbonyl(cyclopentadienyl)cobalt], with no inhibitor, on two surfaces. The first is bare Cu(111), and the second is each member in turn"], "method": "Plane-wave PAW DFT, on periodic slabs. Learned potentials quenched any glass and proposed the poses and paths, and r²SCAN+rVV10 refined the lowest, so it gives the structures, bond lengths and charges. The other functionals' energies are single points on those structures, with hybrids only where the slab has a gap. A lower pose or path may exist, and only a few sorts of first reaction were searched.", "known_errors": "Such calculations failed our test of whether they predict a measured selectivity. A kinetic rule, which we fixed beforehand, turned their energies into a call of growth on one surface, on the other, or with no selectivity. It was right for 22 of 50 published cases (44%), where always saying “no selectivity” is right for 25. Of the 25 selective cases it got 6 and had 3 backwards, and it called 9 of the other 25 selective. Where all the functionals agreed it was right for 19 of 38. On 24 further cases it got 11, as does that same guess. This tests the slabs, the energies and that rule together, and says nothing of any one energy's accuracy. The simpler comparisons of rates that are given here weren't tested themselves, and neither they nor the methods' agreement should be read as a forecast of whether or where a film grows. Each surface is one small, ideal patch, which is taken to stay as it is. A rate is that of the most reactive site that was found, however scarce, so a face with few such sites can seem as reactive as one with many. Steps, grain boundaries, dirt, later reactions, the precursor's decomposition in the gas and the growth of nuclei are left out, so a ratio of first steps' rates isn't a film's selectivity. This method's transition states missed our check against measurements: r²SCAN+rVV10 put 18 of 19, mostly of small molecules on silicon and metals, lower against the gas than experiments do, and was off by 0.38 eV on average (76% of their mean size, or 3.7 decades in a rate at 250 °C), and rev-vdW-DF2 by 0.30 eV (59%). A second check judged r²SCAN+rVV10's mean errors by pass marks that we fixed beforehand. Its measurements are mostly of small molecules, and its desorptions mostly of weakly bound ones, near 200 K. The 55 free-energy barriers to desorption from metals were 22% off, mostly too high, which passes, but is no better than guessing one value for all (rev-vdW-DF2 was 30% off, mostly too low, and misses). Without Au and Ag r²SCAN+rVV10's error is 32%, which would miss. The 31 on bare oxides and graphite were 18% off, which passes (rev-vdW-DF2 was 29% off, and misses). The 20 prefactors of desorption were 1.5 decades off, mostly too high, which only just passes, but is no better than guessing one value for all. The 16 free-energy barriers to a first reaction on metals were 26% off, mostly too low, which misses (rev-vdW-DF2 was 26% off, mostly too low, and misses). The 14 free-energy barriers to a layer's decomposition on metals were 51% off, mostly too high, which misses, and is no better than guessing one value for all (rev-vdW-DF2 was 50% off, and misses). The worst was four times too high, in a perfect layer that left its fragments no free site, and 3 more layers gave no value. The 10 chances that a precursor reacts at a collision were 4.2 decades off, too high in 8, which misses, and is no better than guessing one value for all (rev-vdW-DF2 was 4.0 decades off, too high in 8, and misses). About half of those references are our estimates from the dose that saturates a face, whereas the calculation is for its best site. The 12 chances that H₂ or CH₄ reacts at a collision with a metal were 1.6 decades off, too high in 12, which passes (rev-vdW-DF2 was 1.0 decades off, too high in 10, and passes). The 43 full layers' densities were 27% off, which misses. On metals the outcome was right for 42 of 43 molecules that react on heating, and 18 of 27 that leave whole, which misses. Another 5 of its slowest cases hadn't ended. No rate was checked for a precursor of Mo, Ru or Hf, on a native oxide, or for any precursor on a layer.", "definitions": "Energies are electronic ones, in eV, with no zero-point term. A binding energy, a top and a reaction energy count from the surface and the molecule apart, and are negative where they lie lower. A reaction's top is its highest saddle, or what stands in for one, and its products may lie higher still. Its barrier is that top above the whole molecule's bound state, as it's given. No barrier was searched between that state and the gas or a path's start, so the desorption barrier is taken as the binding's size. A reaction's values are those of the site where its path was followed, and its product may lie lower at another. A table of the fastest reaction's rates takes each method's own fastest at each temperature. A star marks what is bound to the surface, and ·H a molecule or ligand that has taken up a hydrogen.", "rates": {"about": "Rates are by transition-state theory, from each named method's energies on r²SCAN+rVV10's structures, with a value for each temperature. The spread is the range of the methods' logarithms. rev-vdW-DF2 and optB88-vdW are close kin, so their agreement shows little. Gases are ideal, with their translation, rigid rotation, symmetry number and spin. Calculated vibrations are r²SCAN+rVV10's harmonic ones, of the whole molecule and of the surface's light atoms that it engages. A small imaginary one counts as real, and any under 50 cm⁻¹ is raised to that. Estimated vibrations come from a rule of ours, which turns a gas's rigid motions into soft vibrations and is fitted to calculated ones, so their prefactors are only typical ones. On 919 calculated states, most of them outside that fit, it misses the free energy's thermal part by 12% on average (about 13-fold in a rate at 280 °C), and by far more with bulky ligands, so it's shifted to match a like calculated state where there is one. Where H₂ meets a precursor's fragment, the estimate for a top or an added product is instead the median of the like calculated ones, which misses those by 7% on average. Every site is taken to cover 0.2 nm², to match the calculated one, to ignore its neighbours and to trap each molecule that strikes it while it's empty. Desorption follows from that by detailed balance. “At once” marks a constant over kT/h, about 10¹³ s⁻¹, where this theory fails and no spread is given. A reaction's rate is how fast an unreacted site is converted for good, if that were its only reaction. A product can fall back until its by-product leaves, or until a further step uses it up, which is assumed to take a second. Only the time that a site spends unreacted is counted, so a rate can exceed that step's. An H atom that splits off an arriving molecule on a metal is assumed not to return. The rate includes the wait for a molecule, so it can't exceed the collisions, and methods that all reach that limit may still differ on the barrier. Tunnelling, other conformers and a weakly bound molecule's free gliding are left out, so the spread isn't the whole error. These are single steps on an ideal face, and not rates of growth.", "celsius": [150, 250, 350], "pressures_Pa": {"precursor": 10, "co-reactant": 100}}, "surfaces": {"Cu(111)": {"is": "bare Cu(111)", "work_function_eV": {"r²SCAN+rVV10": 4.93}}, "HfO₂": {"is": "amorphous HfO₂ with 6.7 OH per nm²", "note": "This is one patch of 1.2 nm² of one glass, whose sites differ from each other and from other patches'.", "slab's_band_edges_from_the_vacuum_eV": {"r²SCAN+rVV10": {"highest_filled": -5.69, "lowest_empty": -1.4}, "HSE06-D3(BJ)": {"highest_filled": -6.39, "lowest_empty": -1.07}}}}, "precursor_on_the_clean_surfaces": {"HfO₂": {"whole_molecule": {"held_by": "1 hydrogen bond between its O and the face's H", "shortest_distances_Å": {"its O to the face's H": 1.98}, "bader_charge_of_the_bound_molecule_e": -0.01, "binding_energy_eV": {"r²SCAN+rVV10": -1.01, "rev-vdW-DF2": -0.79, "optB88-vdW": -1.04, "HSE06-D3(BJ)": -1.11, "ωB97M-V": -1.01, "spread": "0.32 eV (32%)"}, "vibrations": "calculated", "desorption": {"log10_prefactor_per_second_at_250_C": 17.9, "log10_rate_constant_per_second": {"r²SCAN+rVV10": [7.1, 9.2, 10.6], "rev-vdW-DF2": [9.8, 11.4, 12.4], "optB88-vdW": [6.9, 9.0, 10.4], "HSE06-D3(BJ)": [6.0, 8.3, 9.8], "ωB97M-V": [7.2, 9.2, 10.6], "spread": [3.8, 3.1]}}}, "fastest_reaction_by_r²SCAN+rVV10_at_250_C": {"equation": "CoCp(CO)₂ → Co(C₅H₅)(CO)* + CO", "doubts": ["Some of these results are doubtful; see the notes after them."], "sort": "loss of its CO to the gas", "lengths_at_its_top_Å": {"Co–C, parting": 3.14, "Co–O, forming": 1.96}, "vibrations": "calculated", "log10_prefactor_per_second_at_250_C": 13.1, "notes_on_the_results": {"doubts": ["One of its bonds parts where no saddle was located, so its saddle is that of another stage.", "Its saddle is very loose, or another motion's."]}}, "other_reactions": [{"equation": "O–H* + CoCp(CO)₂ → O–Co(CO)₂* + CpH", "doubts": ["Some of these results are doubtful; see the notes after them."], "notes_on_the_results": {"doubts": ["Its saddle is very loose, or another motion's."]}}, {"equation": "CoCp(CO)₂ → Co(CO)₂* + C₅H₅*", "doubts": ["Some of these results are doubtful; see the notes after them."], "r²SCAN+rVV10": {"reaction_energy_eV": 0.53}, "notes_on_the_results": {"doubts": ["At 250 °C its product mostly falls back.", "Its saddle is very loose, or another motion's.", "A path with a saddle 0.40 eV lower was passed over, for its poorer product or its other stages."]}}]}}, "co_reactant_on_the_clean_surface": {"Cu(111)": {"cell": "0.88 nm², 64 atoms before the gas, 4×4 k-points and 510 eV", "whole_molecule": {"held_by": "no bond or hydrogen bond, going by distances", "shortest_distances_Å": {"its H to the face's Cu": 2.99}, "bader_charge_of_the_bound_molecule_e": -0.01, "binding_energy_eV": {"r²SCAN+rVV10": -0.04, "rev-vdW-DF2": -0.04, "optB88-vdW": -0.06, "spread": "0.02 eV"}, "vibrations": "calculated", "desorption": {"log10_prefactor_per_second_at_250_C": 11.4, "log10_rate_constant_per_second": {"r²SCAN+rVV10": [11.9, 11.8, 11.7], "rev-vdW-DF2": [12.0, 11.9, 11.8], "optB88-vdW": [11.8, 11.7, 11.6], "spread": [0.2, 0.2, 0.2]}}}, "fastest_reaction_by_r²SCAN+rVV10_at_250_C": {"equation": "H₂ → H* + H*", "doubts": ["Some of these results are doubtful; see the notes after them."], "sort": "scission of its H–H bond", "lengths_at_its_top_Å": {"H–H, parting": 0.91}, "bader_charge_of_the_gas's_atoms_at_its_end_e": -0.6, "barrier_eV": {"r²SCAN+rVV10": 0.37, "rev-vdW-DF2": 0.57, "optB88-vdW": 0.68, "spread": "0.31 eV (84%)"}, "top_eV": {"r²SCAN+rVV10": 0.33, "rev-vdW-DF2": 0.53, "optB88-vdW": 0.62, "spread": "0.29 eV (88%)"}, "reaction_energy_eV": {"r²SCAN+rVV10": -0.73, "rev-vdW-DF2": -0.38, "optB88-vdW": -0.28, "spread": "0.45 eV (62%)"}, "vibrations": "calculated", "log10_prefactor_per_second_at_250_C": 9.6, "notes_on_the_results": {"doubts": ["By r²SCAN+rVV10 at 250 °C its H could return within a second, so its rate holds only if that H is carried off.", "Its reaction energy is that of a lower form of the product, to which no way was calculated."]}}, "log10_rate_of_the_fastest_reaction_per_site_per_second": {"r²SCAN+rVV10": [0.7, 1.4], "rev-vdW-DF2": [-1.7, -0.6, 0.2], "optB88-vdW": [-2.8, -0.6]}}}, "comparison": {"about": "These are calculated steps on ideal slabs, and no forecast of whether or where a film grows, even where the methods agree. A rule that we built on such steps called 22 of 50 published cases of selective deposition rightly (44%), where always saying “no selectivity” gets 25. What follows comes from the same states as the rates above. The precursor's uptake is how often an empty site gains it for at least a second. Where the bound molecule stays that long, every collision is assumed to count, less any that a calculated saddle before that state turns back. Otherwise it's the collisions times the chance of its likeliest reaction that leaves its central atom there. It has a range where a product can fall back or carry that atom off, or where the whole molecule, if it ignored its neighbours, would fill most sites but leaves within a second, as the further step that uses that state up takes a second or no time. Where r²SCAN+rVV10 has a by-product leave within that second, its calculated exit is the further step, and gives no range.", "log10_of_the_precursor's_uptake_on_Cu(111)_over_that_on_HfO₂": {"r²SCAN+rVV10": [12.3, "8.3 to 10.9", "7.0 to 9.9"], "rev-vdW-DF2": ["11.2 to 16.4", "6.7 to 14.1", "5.7 to 12.3"], "optB88-vdW": ["7.3 to 12.3", "3.5 to 10.8", "2.5 to 9.6"], "spread": [5.0, 4.8, 4.5]}, "at_250_C": "By r²SCAN+rVV10, on Cu(111) the precursor is taken up by reacting (CoCp(CO)₂ → C₇H₄CoO₂* + H*, by C–H scission), at about 10^2 s⁻¹, or at about 10^4 s⁻¹ if the product of another path (CoCp(CO)₂ → Co(C₅H₅)(CO)* + CO*), which can fall back, is used up at once. On Cu(111) that holds only if the H that it loses doesn't return. On HfO₂ the precursor is taken up by reacting (CoCp(CO)₂ → Co(C₅H₅)(CO)* + CO), at about 10^-7 s⁻¹. On HfO₂ part of that reaction's way has no calculated top, so the rate may be too high. On HfO₂ that reaction may have an easier way than the one that is given, so the rate may be too low. Its calculated uptake is at least tenfold faster on Cu(111) by all 3 methods."}, "run_times": {"about": "Measured hours of all the calculations that this pair draws on, most of which other records share. A card is a GPU.", "programs": ["dft", "dft", "PET-MAD-S 1.6.0", "dft-python", "simple-dftd3 1.7"], "r²SCAN+rVV10": {"core_hours": 2014.54}, "rev-vdW-DF2": {"core_hours": 61.44}, "optB88-vdW": {"core_hours": 73.2}, "HSE06-D3(BJ)": {"core_hours": 212.03, "card_hours": 0.01}, "ωB97M-V": {"core_hours": 911.08, "card_hours": 0.02}, "searches, and other runs": {"core_hours": 773.72, "card_hours": 0.23}}}